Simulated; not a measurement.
{"formula": "CaPtGeO6", "space_group": "P-31c", "property": "phonon spectrum", "method": {"name": "harmonic phonons by finite displacements in r²SCAN", "program": "The DFT code for the forces and phonopy 4.13 for the interpolation, with our own scripts for the force constants and sums", "known_error": "In our tests of r²SCAN on magnetic insulators, mostly with a U, the highest optical frequency at Γ, without any longitudinal shift, was typically 1% from the measured one and at worst 35% (17 crystals), and the entropy, which lacks the spins' part, up to 22% too low (4)."}, "notes": ["The force constants are from frozen waves at 4 distinct wavevectors, on a superlattice that is at least 10 Å across.", "The sums over the modes are given whether or not the crystal survives to each temperature, and leave out anharmonicity, thermal expansion and the spins' part.", "An instability between the calculated wavevectors could be missed, as could a weak one to a uniform strain.", "The Debye temperature is that of a Debye spectrum with the same mean frequency, and can lie far from the usual one, which rests on the sound waves.", "The dispersion's lines are in the reciprocal axes of the conventional cell, and run from Γ up to the wave that doubles the primitive cell. A point with * is interpolated, which is least sure for the lowest branches, and can make a real mode imaginary. Without the LO–TO splitting, its longitudinal modes may be too low at ζ = 0, and any interpolated point is less sure.", "The values leave out spin–orbit coupling.", "The remaining notes are on the crystal's structure and ground state.", "With spin–orbit coupling a gap in r²SCAN is usually too narrow, so it needn't be nearer the real one than the gap without.", "The magnetic orders were compared without spin–orbit coupling, which is strong on Pt, and can change which is lowest.", "r²SCAN can choose the wrong magnetic order, or give one to a crystal that really has none."], "caution": "Some of these results are doubtful; see the notes after them.", "structure": {"cell": {"a": 5.067, "c": 10.054}, "sites": [["Ca", "2b", 0, 0, 0], ["Pt", "2c", "1/3", "2/3", 0.25], ["Ge", "2d", "2/3", "1/3", 0.25], ["O", "12i", 0.0089, 0.3682, 0.6469]], "relaxed_in": "r²SCAN", "starting_structure": "a calculated one from the Alexandria database"}, "values": {"has_imaginary_modes": false, "highest_frequency_cm-1": 689, "optical_frequencies_at_gamma_cm-1": [67, 67, 93, 170, 170, 173, 173, 193, 193, 196, 218, 218, 239, 239, 242, 271, 271, 279, 279, 281, 284, 313, 313, 315, 315, 315, 334, 464, 464, 465, 465, 515, 515, 518, 522, 526, 526, 574, 574, 576, 576, 624, 627, 634, 657, 657, 659, 660, 660, 672, 685], "frequencies_at_zone_boundary_cm-1": {"A": [45, 45, 45, 45, 66, 66, 169, 169, 185, 185, 185, 185, 221, 221, 228, 228, 228, 228, 276, 276, 276, 276, 284, 284, 314, 314, 314, 314, 326, 326, 465, 465, 465, 465, 521, 521, 521, 521, 522, 522, 575, 575, 575, 575, 625, 625, 646, 646, 658, 658, 658, 658, 680, 680], "M": [71, 71, 77, 104, 106, 123, 154, 162, 169, 181, 187, 188, 207, 211, 227, 232, 236, 236, 251, 255, 261, 273, 278, 279, 296, 298, 307, 317, 358, 361, 465, 468, 468, 473, 517, 520, 534, 535, 535, 539, 576, 581, 592, 596, 608, 618, 633, 634, 653, 653, 660, 663, 678, 680], "L": [74, 74, 90, 90, 114, 114, 165, 165, 173, 173, 183, 183, 206, 206, 229, 229, 237, 237, 256, 256, 268, 268, 283, 283, 288, 288, 314, 314, 360, 360, 467, 467, 470, 470, 518, 518, 535, 535, 538, 538, 580, 580, 591, 591, 613, 613, 633, 633, 654, 654, 661, 661, 678, 678]}, "dispersion_cm-1": {"(ζ, 0, 0)": {"ζ = 0": [0, 0, 0, 67, 67, 93, 170, 170, 173, 173, 193, 193, 196, 218, 218, 239, 239, 242, 271, 271, 279, 279, 281, 284, 313, 313, 315, 315, 315, 334, 464, 464, 465, 465, 515, 515, 518, 522, 526, 526, 574, 574, 576, 576, 624, 627, 634, 657, 657, 659, 660, 660, 672, 685], "ζ = 1/4*": [49, 65, 72, 81, 114, 122, 143, 152, 172, 174, 184, 189, 195, 222, 225, 228, 237, 249, 258, 261, 273, 280, 288, 292, 294, 297, 309, 311, 345, 348, 464, 465, 467, 468, 516, 520, 525, 528, 529, 535, 574, 579, 579, 584, 622, 628, 631, 641, 655, 656, 661, 662, 677, 682], "ζ = 1/2": [71, 71, 77, 104, 106, 123, 154, 162, 169, 181, 187, 188, 207, 211, 227, 232, 236, 236, 251, 255, 261, 273, 278, 279, 296, 298, 307, 317, 358, 361, 465, 468, 468, 473, 517, 520, 534, 535, 535, 539, 576, 581, 592, 596, 608, 618, 633, 634, 653, 653, 660, 663, 678, 680]}, "(ζ, ζ, 0)": {"ζ = 0": [0, 0, 0, 67, 67, 93, 170, 170, 173, 173, 193, 193, 196, 218, 218, 239, 239, 242, 271, 271, 279, 279, 281, 284, 313, 313, 315, 315, 315, 334, 464, 464, 465, 465, 515, 515, 518, 522, 526, 526, 574, 574, 576, 576, 624, 627, 634, 657, 657, 659, 660, 660, 672, 685], "ζ = 1/3*": [93, 93, 107, 107, 115, 117, 149, 149, 158, 158, 199, 205, 205, 210, 215, 226, 231, 231, 248, 248, 271, 271, 279, 287, 287, 299, 315, 315, 358, 360, 465, 473, 479, 479, 517, 517, 529, 532, 541, 541, 582, 586, 586, 599, 602, 602, 638, 638, 652, 652, 662, 662, 675, 681], "ζ = 1/2": [71, 71, 77, 104, 106, 123, 154, 162, 169, 181, 187, 188, 207, 211, 227, 232, 236, 236, 251, 255, 261, 273, 278, 279, 296, 298, 307, 317, 358, 361, 465, 468, 468, 473, 517, 520, 534, 535, 535, 539, 576, 581, 592, 596, 608, 618, 633, 634, 653, 653, 660, 663, 678, 680]}, "(0, 0, ζ)": {"ζ = 0": [0, 0, 0, 67, 67, 93, 170, 170, 173, 173, 193, 193, 196, 218, 218, 239, 239, 242, 271, 271, 279, 279, 281, 284, 313, 313, 315, 315, 315, 334, 464, 464, 465, 465, 515, 515, 518, 522, 526, 526, 574, 574, 576, 576, 624, 627, 634, 657, 657, 659, 660, 660, 672, 685], "ζ = 1/4*": [24, 24, 37, 61, 61, 86, 169, 170, 177, 177, 191, 191, 204, 221, 221, 236, 236, 236, 273, 273, 278, 278, 282, 284, 313, 313, 314, 314, 318, 331, 464, 464, 465, 465, 517, 517, 520, 522, 524, 524, 575, 575, 576, 576, 624, 626, 638, 654, 657, 657, 660, 660, 675, 684], "ζ = 1/2": [45, 45, 45, 45, 66, 66, 169, 169, 185, 185, 185, 185, 221, 221, 228, 228, 228, 228, 276, 276, 276, 276, 284, 284, 314, 314, 314, 314, 326, 326, 465, 465, 465, 465, 521, 521, 521, 521, 522, 522, 575, 575, 575, 575, 625, 625, 646, 646, 658, 658, 658, 658, 680, 680]}}, "density_of_states": {"bin_width_cm-1": 40, "percent_of_modes": [0, 4, 5, 5, 8, 10, 9, 10, 3, 1, 0, 7, 4, 7, 7, 7, 10, 2]}, "mean_frequency_cm-1": 376, "mean_frequency_by_element_cm-1": {"Ca": 198, "Pt": 202, "Ge": 243, "O": 457}, "debye_temperature_of_the_mean_frequency_K": 722, "widest_gap_cm-1": 98, "branch_groups": [{"branches": 30, "range_cm-1": [0, 365], "kinetic_energy_percent": {"O": 45, "Ca": 20, "Ge": 18, "Pt": 18}}, {"branches": 4, "range_cm-1": [463, 479], "kinetic_energy_percent": {"O": 97}}, {"branches": 6, "range_cm-1": [515, 542], "kinetic_energy_percent": {"O": 90}}, {"branches": 14, "range_cm-1": [574, 689], "kinetic_energy_percent": {"O": 95}}], "zero_point_energy_meV_per_atom": 70.0, "vibrational_free_energy_meV_per_atom": {"50 K": 70, "100 K": 68, "200 K": 60, "298 K": 45, "600 K": -37, "1000 K": -201}, "vibrational_entropy_J_per_K_mol_atoms": {"50 K": 1.1, "100 K": 4.2, "200 K": 11.6, "298 K": 18.2, "600 K": 33.0, "1000 K": 45.1}, "isochoric_heat_capacity_J_per_K_mol_atoms": {"50 K": 2.4, "100 K": 7.1, "200 K": 14.4, "298 K": 18.6, "600 K": 23.0, "1000 K": 24.2}, "isochoric_specific_heat_at_298_K_J_per_g_K": 0.414, "mean_on_site_force_constant_N_per_m": {"Ca": 102, "Pt": 763, "Ge": 327, "O": 225}, "rms_displacement_along_one_axis_at_298_K_Å": {"Ca": 0.083, "Pt": 0.06, "Ge": 0.07, "O": 0.083}, "rms_displacement_along_one_axis_at_0_K_Å": {"Ca": 0.048, "Pt": 0.027, "Ge": 0.036, "O": 0.055}, "rms_displacement_by_axis_at_298_K_Å": {"Ca": {"c": 0.073, "perpendicular to c": 0.087}, "Pt": {"c": 0.07, "perpendicular to c": 0.054}, "Ge": {"c": 0.083, "perpendicular to c": 0.062}, "O": {"c": 0.089, "perpendicular to c": 0.08}}}, "ground_state": {"method": "r²SCAN", "program": "dft", "energy_above_hull_meV_per_atom": 99, "magnetic_order": "antiferromagnetic"}, "notes_on_the_results": {"notes": ["With so small a gap the electrons are smeared by 0.15 eV, as a metal's are, which can put some of them across it.", "The band gap in r²SCAN is too small for Born charges, so the LO–TO splitting is left out near Γ, and the top of each band of modes may be too low. So may the highest frequency, and any gap between the bands may be too wide or not be real.", "The zone's boundary is listed only where a wave doubles the cell. The softest mode there has 51% of its kinetic energy on Pt, 24% on O and 19% on Ge, and moves the atoms mostly perpendicular to c.", "The forces are those of its calculated antiferromagnetic order at 0 K.", "The remaining notes are on the crystal's structure and ground state.", "Without a U, the gap in r²SCAN of a compound with moments on an open d shell can be several times too narrow.", "By the formula's charges, its Pt has four 5d electrons, and in an octahedron spin–orbit coupling usually leaves such an ion with no moment (J = 0). So the real crystal may well have no moments on Pt, and no order of them. In our tests K₂OsBr₆ and Ba₂YIrO₆ kept their moments even with the coupling, though both are really non-magnetic (Warzanowski et al., doi:10.1103/PhysRevB.108.125120, 2023; and Hammerath et al., arXiv:1707.06027, 2017)."]}, "run_times": {"this_property": ["r²SCAN single point, 48 runs (spin-polarised): from 27 s (18 atoms, 216 k-points) to 1.8 min (36 atoms, 108 k-points) on 16 vCPUs, summing to 55 min.", "phonopy, phonon spectrum and thermal properties from given force constants (18 atoms): 3 s on 4 vCPUs (Intel Xeon).", "phonopy, phonon density of states from given force constants (18 atoms): 2 s on 4 vCPUs (AMD EPYC).", "phonopy, phonon dispersion from given force constants (18 atoms): 2 s on 4 vCPUs (AMD EPYC).", "Together these used 15 vCPU-hours."]}}